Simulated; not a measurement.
{"formula": "NdZnSbO", "space_group": "P4/nmm", "property": "Mössbauer parameters", "of": {"nucleus": "121Sb"}, "method": {"name": "r²SCAN", "program": "our DFT code", "known_error": "In our tests its isomer shifts missed 16 measured ones by 0.5 mm/s on average, and its quadrupole couplings missed 83 measured ones of various elements, three of them Sb's, by 10% in the median."}, "notes": ["The parameters are for atoms at rest. Velocities are for the γ ray of 37.13 keV. The coupling is eQVzz, for the ground level's tabulated quadrupole moment Q of −543 mb (Stone, IAEA, INDC(NDS)-0833, 2021).", "The isomer shift is against InSb, from the density at the nucleus by a straight line that is fitted to the measured shifts of 16 sites. In our tests that line put InSb itself at +0.47 mm/s, and not at zero. How well it ranks similar crystals hasn't been tested. Any hyperfine field from the 4f moments of Nd is left out.", "Spin–orbit coupling is left out, which can move the gradients at and beside Sb. In our tests it moved some heavy elements' by next to nothing, and Bi's in Bi₂Se₃ by over half.", "The remaining notes are on the crystal's structure and ground state.", "Nd is calculated as trivalent, with its 4f electrons held in the core, so their moment and levels are left out. Its PAW file is pslibrary's, regenerated with an added f projector that was set by agreement with VASP.", "The ground state's band edges weren't searched for again with spin–orbit coupling, so its gap with that may be too wide. The ground state's two gaps alone don't show whether spin–orbit coupling has inverted the bands.", "With spin–orbit coupling a gap in r²SCAN is usually too narrow, unless the bands are inverted, so it needn't be nearer the real one than the gap without.", "The ground state's values with spin–orbit coupling are our DFT code's without it, plus the changes that VASP finds in r²SCAN, since our DFT code can't add it with our PAW files that hold 4f electrons in the core."], "caution": "The crystal's structure or ground state is in some doubt; see the notes after the results.", "values": {"sites": {"Sb": {"isomer_shift_mm_per_s": 0.86, "quadrupole_coupling_mm_per_s": -1.81, "Vzz_1e21_V_per_m2": 4.14, "asymmetry": 0, "Vzz_axis": "along c"}}}, "structure": {"origin_choice": 2, "cell": {"a": 4.171, "c": 9.57}, "sites": [["Nd", "2c", 0.25, 0.25, 0.3829], ["Zn", "2a", 0.75, 0.25, 0], ["Sb", "2c", 0.25, 0.25, 0.8191], ["O", "2b", 0.75, 0.25, 0.5]], "relaxed_in": "r²SCAN", "starting_structure": "a calculated one from the Materials Project"}, "ground_state": {"method": "r²SCAN", "program": "our DFT code", "energy_above_hull_meV_per_atom": 0, "magnetic_order_without_4f_moments": "none"}, "notes_on_the_results": {"notes": ["By Löwdin's projections, Sb's valence shell holds 1.73 s and 4.44 p electrons, of which the p orbital along the axis of Vzz holds 1.46 electrons, and the two across it 1.49 each on average. These counts move charge from anions to cations, so they compare only between sites with like neighbours, and to about 0.03 electron. In our tests an imbalance of under 0.2 electron followed the gradient poorly. In a few test crystals an s electron was worth about −19 mm/s of shift, and a p electron +1.", "The remaining notes are on the crystal's structure and ground state.", "Without spin–orbit coupling, a narrow gap in r²SCAN of a compound of Sb, Te, Hg or Tl can be too wide as well as too narrow."]}, "run_times": {"this_property": ["Our DFT code, r²SCAN single point with electric field gradients (8 atoms, 256 k-points): 10 s on 4 vCPUs (AMD EPYC).", "Our DFT code, r²SCAN single point (8 atoms, 256 k-points): 12 s on 4 vCPUs (AMD EPYC).", "Together these used 88 vCPU-seconds."]}}